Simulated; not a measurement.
{"formula": "Sr4Ti3NbO12", "space_group": "Im-3m", "property": "orbital make-up of the electronic states", "method": {"name": "r²SCAN+U (U = 1.4 eV on Ti), with Löwdin's projections of the states", "program": "our DFT code", "known_error": "In our tests on eleven compounds of Cr to Ni, VASP's U, which acts on other orbitals than our DFT code's, gave the d states 1 to 9 points more of the valence edge, in one made the lowest empty state another band's, and moved the d states' centre up by up to 0.4 eV and the anion's p down by up to 0.6 in the five where those were compared, while another choice of orbitals often changes a share by 10 to 60% of itself."}, "notes": ["Our DFT code projects the states on free atoms' orbitals, made orthogonal by Löwdin's method, and our own script averages over energy, so counts and shares are approximate.", "A shell's centre is the mean energy of the middle 80% of its filled states, over all its element's atoms, and its marks are the means around their 10% and 90% points. Its count includes its share of the bonds, so a formally empty shell has one too.", "What a shell has below the lowest energy that is counted, as in the 2s bands of N, O and F, is left out, so its count can be short.", "Energies are from the Fermi level, and states are counted down to −12 eV. A shell may have gaps between its marks, so its centre is a mean and needn't be a level. Weight in a distant band can pull a mark far out, and the centre too.", "The U lowers the filled states of the shell that it acts on and raises the empty ones, so these figures depend on its size.", "Densities of states are of both spins, and are converged to about 5%, except beside narrow peaks and in dips. Those at the Fermi level are averaged over about 0.1 eV, so beside a steep edge they take in its tail.", "The rest of the states lies in shells that aren't named, such as most elements' outer s, or in no orbital, as between the atoms. Most metals' empty p shells aren't projected on, so their neighbours' counts and shares take in part of that weight.", "The empty d shell of Sr is projected on for the shares, and not for the counts.", "The d shell of Sr is wide enough to take in part of the neighbours' states, so its weight at the Fermi level can be too high."], "caution": "The crystal's structure or ground state is in some doubt; see the notes after the results.", "values": {"filled_shells": {"Ti 3d": {"electrons_per_atom": 2.0, "centre_eV": -5.75, "lower_mark_eV": -7.2, "upper_mark_eV": -1.6}, "Nb 4d": {"electrons_per_atom": 2.7, "centre_eV": -6.84, "lower_mark_eV": -7.9, "upper_mark_eV": -2.7}, "O 2p": {"electrons_per_atom": 5.1, "centre_eV": -5.25, "lower_mark_eV": -7.2, "upper_mark_eV": -3.6}}, "states_at_the_fermi_level_per_eV_per_atom": 0.21, "mean_states_per_eV_per_atom_in_ranges_from_the_fermi_level": {"−1.5 to 0 eV": 0.033, "−0.3 to 0 eV": 0.16, "0 to 0.3 eV": 0.23, "0 to 1.5 eV": 0.4}, "shares_at_the_fermi_level_percent": {"Ti 3d": 68, "Nb 4d": 23, "O 2p": 6, "Sr 4d": 3, "the rest": 1}, "states_at_the_fermi_level_per_eV_per_atom_of_its_element": {"Sr 4d": 0.027, "Ti 3d": 0.93, "Nb 4d": 0.96, "O 2p": 0.021}}, "structure": {"cell": {"a": 7.89}, "sites": [["Sr", "8c", 0.25, 0.25, 0.25], ["Ti", "6b", 0, 0.5, 0.5], ["Nb", "2a", 0, 0, 0], ["O", "12d", 0.25, 0, 0.5], ["O", "12e", 0.2507, 0, 0]], "relaxed_in": "r²SCAN+U (U = 1.4 eV on Ti)", "starting_structure": "a calculated one from the Alexandria database"}, "ground_state": {"method": "r²SCAN+U", "program": "our DFT code", "energy_above_hull_meV_per_atom": 4, "magnetic_order": "none", "kind_of_order_is_decided_in_this_method": false}, "notes_on_the_results": {"notes": ["Within 1.5 eV of the Fermi level the density of states, per eV and atom and averaged over about 0.1 eV, is highest (0.91) at the upper end of that range. Unaveraged, it is under 0.002, as in a gap or a very light band, from about −2.99 to −0.39 eV.", "The remaining notes are on the crystal's structure and ground state.", "The magnetic order is undecided, since the lowest states are too close to rank with confidence.", "The ground state's Fermi level lies about 0.4 eV above a gap of about 2.6 eV, with 1 electron between them for every 20 atoms. A functional without exact exchange, or a high symmetry, can spread out a carrier that the real crystal traps.", "The crystal comes out as a metal with its U, which suits insulators: a U favours moments, and an order of charges or orbitals that would open a gap can be missed."]}, "run_times": {"this_property": ["Our DFT code, r²SCAN+U single point with density of states, 2 runs (20 atoms, 7×7×7 k-mesh, 12×12×12 k-mesh for the density of states): 17 to 20 s each on 16 vCPUs (AMD EPYC).", "Of these, the runs added for the analysis of the shells (methods run: r²SCAN+U) used 4.5 vCPU-minutes.", "Of these, the runs added for the analysis of the Fermi level (methods run: r²SCAN+U) used 5.3 vCPU-minutes.", "A calculation may also rest on runs that weren't added for it."]}}